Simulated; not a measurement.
{"formula": "Na3La2CeTe6", "space_group": "C2/m", "property": "effective masses", "method": {"name": "r²SCAN+rVV10 without spin–orbit coupling or phonons, as the bare bands' conductivity masses, averaged over each edge's carriers at 300 K", "program": "The DFT code and BoltzTraP2 26.3.1"}, "notes": ["A carrier's mass is the harmonic mean over directions.", "The distance to the next band is the least at one k-point, among the states within 0.1 eV of the edge.", "The masses are averaged over magnetic domains.", "Spin–orbit coupling on its heavy atoms can change the masses markedly.", "The moments are held in their order, which a real crystal may have lost at 300 K. Another order, even of nearly the same energy, can halve or double a heavy mass.", "Values are capped at 50 mₑ. A heavier mass is only rough, and the interpolation's noise can make it far too light.", "The remaining notes are on the crystal's structure and ground state.", "r²SCAN leaves the 4f electron of trivalent Ce at the Fermi level, which can make an insulator a metal. A partly filled 4f shell has several states in r²SCAN, and a calculation can end in one that is up to 0.1 eV per atom above the lowest.", "r²SCAN+rVV10 can choose the wrong magnetic order, or give one to a crystal that really has none."], "caution": "Some of these results are doubtful; see the notes after them.", "structure": {"cell": {"a": 7.974, "b": 13.811, "c": 7.856, "beta": 109.78}, "sites": [["Na", "2a", 0, 0, 0], ["Na", "4g", 0, 0.333, 0], ["La", "4h", 0, 0.1666, 0.5], ["Ce", "2d", 0, 0.5, 0.5], ["Te", "4i", 0.2506, 0, 0.745], ["Te", "8j", 0.2472, 0.3345, 0.7452]], "relaxed_in": "r²SCAN+rVV10", "starting_structure": "a calculated one from the Alexandria database"}, "values": {"electron_mass_mₑ": 15, "electron_masses_by_direction_mₑ": {"at 12° from a": 12, "along b": 16, "at 12° from the normal to the ab plane": 17}, "electron_density_of_states_mass_mₑ": 9.3, "effective_density_of_conduction_states_at_300_K_per_cm3": 7.1e+20, "distance_to_the_next_conduction_band_of_its_spin_eV": 0.0, "hole_mass_mₑ": "over 50", "hole_masses_by_direction_mₑ": {"at 14° from c": "over 50", "at 14° from the normal to the bc plane": "over 50", "along b": "over 50"}, "hole_density_of_states_mass_mₑ": 20, "effective_density_of_valence_states_at_300_K_per_cm3": 2.2e+21, "distance_to_the_next_valence_band_of_its_spin_eV": 0.78}, "ground_state": {"method": "r²SCAN+rVV10", "program": "dft", "energy_above_hull_meV_per_atom": 0, "magnetic_order": "antiferromagnetic", "kind_of_order_is_decided_in_this_method": false}, "notes_on_the_results": {"notes": ["Holes: 2400 mₑ at 14° from c, 5500 at 14° from the normal to the bc plane and 6200 along b, with a harmonic mean of 3900. Their density-of-states mass, with all bands and valleys, is 19.7 mₑ. At the edge's own wavevector, the next band of its spin lies 1.14 eV lower. Among the states within 0.1 eV of the edge, that vertical distance falls to about 0.78 eV.", "HSE06 puts a band edge in another valley, so the masses may differ from these.", "The gap of these bands, 1.03 eV, is well under HSE06's, 2.05, so their edges may be other states than the real ones, or have other shapes.", "The conduction band may be cerium's 4f, which r²SCAN misplaces.", "The magnetic cell is twice as large as the crystal's primitive cell. That folds the bands, so the next band can be the same one, brought from another wavevector.", "A check of the slopes at some points suggests that the interpolation makes the electrons about 11% too heavy.", "The remaining notes are on the crystal's structure and ground state.", "The magnetic order is undecided, since the lowest states are too close to rank with confidence. The spins lie 7.9 Å or more apart and hardly couple, so they would be paramagnetic at all but the lowest temperatures.", "Beside the open 4f shell of trivalent Ce, the gap in r²SCAN+rVV10 usually opens at the 4f levels, and one of this size was typically a third of HSE06's in our tests."], "on_the_method": {"known_error": "We have no test on magnets or on bands as narrow as its electrons' and holes', whose masses depend strongly on the functional, and whose real carriers often hop as small polarons."}}, "run_times": {"this_property": ["r²SCAN+rVV10 single point with band energies, 7 runs (24 atoms, 48 k-points, spin-polarised): from 42 s (bands at 1 k-point) to 9.4 min (bands at 320 k-points) on 16 vCPUs (Intel Xeon), summing to 34 min.", "BoltzTraP2, band interpolation and Boltzmann transport (24 atoms, 16 bands, 596 irreducible k-points): 25 s on 4 vCPUs (AMD EPYC).", "Together these used 9.1 vCPU-hours."]}}